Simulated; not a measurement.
{"formula": "BaMgAgZn2", "space_group": "Imm2", "property": "optical response and colour of a metal", "method": {"name": "r²SCAN", "program": "dft", "known_error": "In our tests on 21 metals, its reflectance near 633 nm missed the measured one by 4 percentage points in the median, but by 19 to 28 in copper, TiN and AuAl₂, and in an earlier test by 38 in VN."}, "notes": ["The spectrum is that of independent particles, without local fields or spin–orbit coupling. The free electrons' damping isn't calculated, but taken as 0.1 eV. The transitions between bands are smeared by 0.1 eV, and their lifetimes, which would smooth peaks and dips, are left out.", "A reflectance is a flat surface's at normal incidence, and the colour is that of its mirror reflection in daylight. They and ε are means over polarisations. The film is free-standing and has that mean ε, and the sunlight is AM1.5G. The sphere is far smaller than the wavelength, and a value for a range is a mean over photon energy. The dip is the lowest clear local minimum from 390 to 750 nm, and its place is only rough.", "r²SCAN puts the filled d bands of Ag too high, so any transitions from them begin too low, in a true metal by some tenths of an eV.", "The lowest plasmon is taken as the first energy at which ε₁ rises through zero with an ε₂ under 2, or under 5 if that zero is sharp. The strongest peak of energy loss can lie far higher. Over 8 eV ε₁ often grazes zero, so the plasmon can be many eV wide, and another zero could have counted. Its energy hasn't been tested against measurement."], "values": {"unscreened_plasma_energy_of_free_electrons_eV": 4.97, "least_unscreened_plasma_energy_over_polarisations_eV": 4.44, "polarisation_of_plasmon_and_onset": "along a", "lowest_plasmon_eV": 9.24, "interband_onset_eV": null, "reflectance_percent": {"450 nm": 63, "550 nm": 57, "633 nm": 74, "650 nm": 75}, "permittivity_at_633_nm": {"ε1": -12, "ε2": 8.3}, "dip_in_reflectance": {"wavelength_nm": 520, "reflectance_percent": 54}, "interband_ε2": {"0.5 eV": 83, "0.75 eV": 53, "1 eV": 40, "1.25 eV": 28, "1.5 eV": 21, "2 eV": 7.7, "3 eV": 6.7, "5 eV": 3.0}, "plasmonic_quality_−ε1/ε2_at_633_nm": 1.4, "colour_CIELAB": {"L*": 82, "a*": 11, "b*": -1, "C*": 11}, "sunlight_absorbed_by_an_opaque_piece_percent": 28, "daylight_through_a_10_nm_film_percent": 40, "width_of_hyperbolic_range_eV": 0.0, "absorption_of_a_small_sphere_in_water_um2_per_um3": {"400 to 700 nm": 24, "700 to 1350 nm": 3.4}, "mean_interband_ε2_from_800_to_2500_nm": 41}, "structure": {"cell": {"a": 4.414, "b": 4.481, "c": 12.234}, "sites": [["Ba", "2a", 0, 0, 0], ["Mg", "2b", 0, 0.5, 0.2521], ["Ag", "2a", 0, 0, 0.6162], ["Zn", "2a", 0, 0, 0.3821], ["Zn", "2b", 0, 0.5, 0.7561]], "relaxed_in": "r²SCAN", "starting_structure": "a calculated one from the Alexandria database"}, "ground_state": {"method": "r²SCAN", "program": "dft", "energy_above_hull_meV_per_atom": 67, "magnetic_order": "none"}, "notes_on_the_results": {"notes": ["The free electrons' plasma energy is 4.97 eV (5.3 along a, 5.1 along b and 4.4 along c). The plasmon is given for light polarised along a, where the crystal conducts best. With the transitions between bands, the lowest plasmon lies at 9.24 eV, where that polarisation's ε₁ rises through zero and ε₂, with the free electrons' part, is 0.92.", "Up to 8 eV, the mean ε₂ of the transitions between bands has a local peak of 11 at 2.6 eV. For light polarised along a, the ε₂ of the transitions between bands is already over 1 at 0.3 eV, the lowest energy that is looked at, so no onset is given. A clear window, in which it stays under 1 just above the plasmon, is looked for only where the plasmon lies under 5 eV.", "At 633 nm, by axis, ε is −12 + 9.2i along a, −9.8 + 8.9i along b and −13 + 6.7i along c. Depending on the polarisation, it reflects 73% along a, 69% along b and 80% along c, a contrast of 11 points.", "Between 0.5 and 5 eV, a small sphere of it in water absorbs with its most prominent peak at 4.68 eV, where its cross-section for each volume is 141 μm² per μm³ and ε is −3.6 + 3.2i for the polarisation that absorbs most. The sphere's plasmon needs ε₁ near −3.5 and a small ε₂."]}, "run_times": {"this_property": ["r²SCAN single point with independent-particle optics (5 atoms, 480 k-points, 240-point k-mesh for the optics, 74 bands, k·p interpolation between the k-points): 62 s on 4 vCPUs (AMD EPYC)."]}}